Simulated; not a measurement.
{"formula": "LaNbO4", "space_group": "C2/c", "property": "point defect", "of": {"defect": "interstitial Nb"}, "method": {"name": "DD-RSH-CAM supercell at one k-point, with the atoms held where r²SCAN left them after a search in PBEsol, and corrected for its size", "program": "VASP 6.6.1, with our DFT code for the band gap and the permittivities, and pydefect 0.10.1 for the correction", "known_error": "This sort of defect wasn't checked systematically, but donors' levels deeper than 0.1 eV were 0.4 eV from measured ones on average, and anion vacancies' 0.2 eV."}, "notes": ["Charges from +5 to −1 were calculated, in a supercell of 60 atoms whose images lie 10.3 Å apart. There, at one mean-value k-point, away from Γ, VASP relaxed 20 defect structures with PBEsol, and then, with r²SCAN, the best at each charge that the defect held. A relaxation stops, often at its first step in the second functional, once it is predicted to gain under 4 meV more in the first or 8 meV in the second, and that gain is counted. One that runs out of steps may have up to 50 meV left. The size correction (after Kumagai and Oba) uses a static permittivity of 14 to 41 by axis.", "Each charge's spin was chosen in PBEsol, at a k-point that splits degenerate levels, so a higher one may be the true one. Only its likeliest places were calculated, so a lower one may have been missed. Only the nearest neighbours are listed, so longer bonds may be left out.", "The remaining notes are on the crystal's structure and ground state.", "In a wide-gap oxide of Ti, V, Nb, Ta, Mo or W, the gap in r²SCAN is typically 0 to 15% below the measured edge of absorption, by our tests."], "caution": "Some of these results are doubtful; see the notes after them.", "values": {"host_band_gap_eV": 6.59, "stable_charges": [5, 4, 3, 2, 1, 0, -1], "transition_levels": [{"charges": "+5/+4", "above_valence_band_eV": 2.97, "below_conduction_band_eV": 3.61}, {"charges": "+4/+3", "above_valence_band_eV": 3.56, "below_conduction_band_eV": 3.02}, {"charges": "+3/+2", "above_valence_band_eV": 4.07, "below_conduction_band_eV": 2.52}, {"charges": "+2/+1", "above_valence_band_eV": 4.31, "below_conduction_band_eV": 2.28}, {"charges": "+1/0", "above_valence_band_eV": 5.08, "below_conduction_band_eV": 1.5}, {"charges": "0/-1", "above_valence_band_eV": 5.4, "below_conduction_band_eV": 1.19}]}, "structure": {"cell": {"a": 7.401, "b": 11.563, "c": 5.241, "beta": 131.53}, "sites": [["La", "4e", 0, 0.1287, 0.25], ["Nb", "4e", 0, 0.6069, 0.25], ["O", "8f", 0.1497, 0.2949, 0.6602], ["O", "8f", 0.2386, 0.4665, 0.179]], "relaxed_in": "r²SCAN", "starting_structure": "a measured one from the Crystallography Open Database"}, "ground_state": {"method": "r²SCAN", "program": "our DFT code", "energy_above_hull_meV_per_atom": 0, "magnetic_order": "none"}, "notes_on_the_results": {"notes": ["VASP then ran DD-RSH-CAM on seven of the defect's structures and on the perfect cell, with the atoms held. Those are the states that were stable in r²SCAN or might become so, and the hybrid hasn't tested any other charge. The valence-band top is the perfect cell's highest level, moved by r²SCAN's step from its k-point to the true top, and the gap of 6.6 eV is DD-RSH-CAM's by our DFT code. DD-RSH-CAM's share of exact exchange falls from 100% at short range to 23% at long range, which is the inverse of the crystal's electronic permittivity, and is half way between at 0.3 Å. Where a band edge is made of d levels whose shell isn't full, DD-RSH-CAM's gap can be far too wide: by 1 to 3 eV in the monoxides from MnO to NiO (Liu et al., 2020, J. Phys.: Condens. Matter 32, 015502). In our tests it is 0.7 eV too wide in TiO₂, whose shell is empty, and in LiCoO₂, whose cobalt has no moment, it is 6.5 eV where HSE06 gives 4.2.", "As the Fermi level rises through the gap, the defect's charge goes from +5 to +4, then +3, then +2, then +1, then 0, then −1. (+5/+4) lies 2.97 eV above the valence-band top and 3.61 eV below the conduction-band bottom. (+4/+3) lies 3.56 eV above the valence-band top and 3.02 eV below the conduction-band bottom. (+3/+2) lies 4.07 eV above the valence-band top and 2.52 eV below the conduction-band bottom. (+2/+1) lies 4.31 eV above the valence-band top and 2.28 eV below the conduction-band bottom. (+1/0) lies 5.08 eV above the valence-band top and 1.50 eV below the conduction-band bottom. (0/−1) lies 5.40 eV above the valence-band top and 1.19 eV below the conduction-band bottom.", "Counting from the valence-band top, the study from r²SCAN's energies, in HSE06's gap of 5.4 eV, has (+5/+4) at 2.40 eV; (+4/+3) at 2.65 eV; (+3/+2) at 3.21 eV; (+2/+1) at 3.42 eV; (+1/0) at 4.14 eV; (0/−1) at 4.42 eV. That puts (+5/+4) 2.97 eV, (+4/+3) 2.72 eV, (+3/+2) 2.16 eV, (+2/+1) 1.95 eV, (+1/0) 1.23 eV and (0/−1) 0.95 eV below HSE06's conduction-band bottom.", "At a charge of +3, it has 6 O at 2.03 to 2.14 Å. At a charge of +2, with one unpaired electron and 57% of the atoms' spin on one Nb, it has 6 O at 2.03 to 2.21 Å. At a charge of +4, with one unpaired electron and 81% of the atoms' spin on one Nb, it has 6 O at 2.02 to 2.10 Å. At a charge of +1, it has 6 O at 2.04 to 2.34 Å. At a charge of +5, it has 6 O at 1.96 to 2.05 Å.", "At a charge of +3, DD-RSH-CAM leaves a force of 0.9 eV/Å, net of any in the perfect cell, on an atom, so that state might gain up to some tenths of an eV by relaxing.", "Where Nb has a partly filled d or f shell, its levels are less sure, since its structures and spins are r²SCAN's, and a hybrid too can misplace such a shell. At a charge of +5 the correction for the cell's size is 3.7 eV. It takes the charge as a point, and hasn't been tested here at so high a charge, so what rests on that state is less sure than usual.", "The charge +2 is stable by only 0.12 eV, which is within this method's error, so it may not be stable at all."]}, "run_times": {"this_property": ["Our DFT code, r²SCAN DFPT permittivity and Born charges with their ground state (12 atoms, 60 k-points, further k-points of its own for the field's response): 8 s on 16 vCPUs (AMD EPYC).", "Our DFT code, RPA@r²SCAN dielectric matrix at one q-point with its ground state (12 atoms, 4 k-points, 700 empty bands, 150 eV screening cutoff): 11 s on 16 vCPUs (AMD EPYC).", "Our DFT code, DD-RSH-CAM single point (12 atoms, 32 k-points): 34 s on 16 vCPUs (AMD EPYC).", "Our DFT code, DD-RSH-CAM's screened stand-in single point with band energies (12 atoms, 32 k-points, bands at 6 k-points): 52 s on 16 vCPUs (AMD EPYC).", "Our DFT code, r²SCAN single point (12 atoms, 60 k-points): 9 s on 4 vCPUs (AMD EPYC).", "Our DFT code, HSE06 single point with band energies (12 atoms, 32 k-points, bands at 6 k-points): 83 s on 16 vCPUs (AMD EPYC).", "Our DFT code, r²SCAN single point with band energies (12 atoms, 128 k-points, bands at 4 k-points): 12 s on 4 vCPUs (AMD EPYC).", "Our DFT code, r²SCAN DFPT Γ-point phonons, permittivity and Born charges with their ground state (12 atoms, 60 k-points, further k-points of its own for the field's response): 13 s on 16 vCPUs (AMD EPYC).", "Our DFT code, r²SCAN DFPT Γ-point phonons with their ground state (12 atoms, 224 k-points): 48 s on 16 vCPUs (Intel Xeon).", "pydefect, finite-size charge corrections, 29 runs: 2 to 3 s each on 4 vCPUs (AMD EPYC), summing to 63 s.", "Its runs, timed or not, include those on the perfect crystal, and the semilocal search for the defect's structures."]}}